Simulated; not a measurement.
{"formula": "BaAu2In", "space_group": "P6_3/mmc", "property": "optical response and colour of a metal", "method": {"name": "r²SCAN", "program": "dft", "known_error": "In our tests on 21 metals, its reflectance near 633 nm missed the measured one by 4 percentage points in the median, but by 19 to 28 in copper, TiN and AuAl₂, and in an earlier test by 38 in VN."}, "notes": ["The spectrum is that of independent particles, without local fields or spin–orbit coupling. The free electrons' damping isn't calculated, but taken as 0.1 eV. The transitions between bands are smeared by 0.1 eV, and their lifetimes, which would smooth peaks and dips, are left out.", "A reflectance is a flat surface's at normal incidence, and the colour is that of its mirror reflection in daylight. They and ε are means over polarisations. The film is free-standing and has that mean ε, and the sunlight is AM1.5G. The sphere is far smaller than the wavelength, and a value for a range is a mean over photon energy. The dip is the lowest clear local minimum from 390 to 750 nm, and its place is only rough.", "r²SCAN puts the filled d bands of Au too high, so any transitions from them begin too low, in a true metal by some tenths of an eV.", "The lowest plasmon is taken as the first energy at which ε₁ rises through zero with an ε₂ under 2, or under 5 if that zero is sharp. The strongest peak of energy loss can lie far higher."], "structure": {"cell": {"a": 4.79, "c": 11.191}, "sites": [["Ba", "2c", "1/3", "2/3", 0.25], ["Au", "4f", "1/3", "2/3", 0.5558], ["In", "2a", 0, 0, 0]], "relaxed_in": "r²SCAN", "starting_structure": "a calculated one from the Alexandria database"}, "values": {"unscreened_plasma_energy_of_free_electrons_eV": 5.25, "least_unscreened_plasma_energy_over_polarisations_eV": 2.62, "polarisation_of_plasmon_and_onset": "across c", "lowest_plasmon_eV": 8.0, "interband_onset_eV": null, "reflectance_percent": {"450 nm": 42, "550 nm": 56, "633 nm": 59, "650 nm": 60}, "permittivity_at_633_nm": {"ε1": -5.1, "ε2": 9.0}, "dip_in_reflectance": {"wavelength_nm": 410, "reflectance_percent": 29}, "interband_ε2": {"0.5 eV": 50, "0.75 eV": 32, "1 eV": 17, "1.25 eV": 10, "1.5 eV": 9.3, "2 eV": 8.6, "3 eV": 5.1, "5 eV": 5.1}, "plasmonic_quality_−ε1/ε2_at_633_nm": 0.56, "colour_CIELAB": {"L*": 80, "a*": -5, "b*": 13, "C*": 14}, "sunlight_absorbed_by_an_opaque_piece_percent": 38, "daylight_through_a_10_nm_film_percent": 43, "width_of_hyperbolic_range_eV": 0.0, "absorption_of_a_small_sphere_in_water_um2_per_um3": {"400 to 700 nm": 31, "700 to 1350 nm": 5.2}, "mean_interband_ε2_from_800_to_2500_nm": 21}, "ground_state": {"method": "r²SCAN", "program": "dft", "energy_above_hull_meV_per_atom": 80, "magnetic_order": "none"}, "notes_on_the_results": {"notes": ["The free electrons' plasma energy is 5.25 eV (6.2 across c and 2.6 along c). The plasmon is given for light polarised across c, where the crystal conducts best. That polarisation's ε₁ first rises through zero at 3.01 eV, but with an ε₂ of 5.3 that is too damped to count as a plasmon. The lowest zero that is sharp, or has little loss, is the plasmon at 8.00 eV. By axis, the lowest plasmons are: 8.00 eV (a zero at 3.01 eV is too damped) across c and none under 8 eV (a zero at 0.70 eV is too damped) along c.", "Up to 8 eV, the mean ε₂ of the transitions between bands has a local peak of 8.5 at 3.3 eV. For light polarised across c, the ε₂ of the transitions between bands is already over 1 at 0.3 eV, the lowest energy that is looked at, so no onset is given. A clear window, in which it stays under 1 just above the plasmon, is looked for only where the plasmon lies under 5 eV.", "At 633 nm, by axis, ε is −9.7 + 8.4i across c and 4.2 + 10i along c. Depending on the polarisation, it reflects 69% across c and 37% along c, a contrast of 32 points.", "Between 0.5 and 5 eV, a small sphere of it in water absorbs with its most prominent peak at 2.72 eV, where its cross-section for each volume is 58 μm² per μm³ and ε is −3.5 + 3.9i for the polarisation that absorbs most. By 5 eV that cross-section has risen further, to 86. The sphere's plasmon needs ε₁ near −3.5 and a small ε₂.", "From 3.24 eV to 6.75 eV, ε₁ is negative for one polarisation and positive for another, and that is the widest of several such stretches. But to count as hyperbolic it has to be larger in size than ε₂ in both, and no such range is 0.05 eV wide. Within that stretch it comes nearest at 3.51 eV, where ε is −3.1 + 6.6i across c and 3.9 + 8.3i along c.", "The remaining notes are on the crystal's structure and ground state.", "Another structure of this formula, one from Alexandria in space group Pnma, lies 37 meV per atom below the crystal."]}, "run_times": {"this_property": ["r²SCAN single point with independent-particle optics (8 atoms, 324 k-points, 133 bands, k·p interpolation between the k-points): 38 s on 4 vCPUs (AMD EPYC)."]}}